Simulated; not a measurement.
{"formula": "BaSrRh2Si2", "space_group": "P4mm", "property": "optical response and colour of a metal", "method": {"name": "r²SCAN+rVV10", "program": "dft", "known_error": "In our tests on 21 metals, its reflectance near 633 nm missed the measured one by 4 percentage points in the median, but by 19 to 28 in copper, TiN and AuAl₂, and in an earlier test by 38 in VN."}, "notes": ["The spectrum is that of independent particles, without local fields or spin–orbit coupling. The free electrons' damping isn't calculated, but taken as 0.1 eV. The transitions between bands are smeared by 0.1 eV, and their lifetimes, which would smooth peaks and dips, are left out.", "A reflectance is a flat surface's at normal incidence, and the colour is that of its mirror reflection in daylight. They and ε are means over polarisations. The film is free-standing and has that mean ε, and the sunlight is AM1.5G. The sphere is far smaller than the wavelength, and a value for a range is a mean over photon energy. The dip is the lowest clear local minimum from 390 to 750 nm, and its place is only rough.", "Local fields would change ε most for light polarised perpendicular to its layers.", "The lowest plasmon is taken as the first energy at which ε₁ rises through zero with an ε₂ under 2, or under 5 if that zero is sharp. The strongest peak of energy loss can lie far higher. Over 8 eV ε₁ often grazes zero, so the plasmon can be many eV wide, and another zero could have counted. Its energy hasn't been tested against measurement."], "values": {"unscreened_plasma_energy_of_free_electrons_eV": 2.8, "least_unscreened_plasma_energy_over_polarisations_eV": 2.63, "polarisation_of_plasmon_and_onset": "along c", "lowest_plasmon_eV": 10.99, "interband_onset_eV": null, "reflectance_percent": {"450 nm": 30, "550 nm": 41, "633 nm": 43, "650 nm": 45}, "permittivity_at_633_nm": {"ε1": 0.41, "ε2": 9.8}, "dip_in_reflectance": {"wavelength_nm": 440, "reflectance_percent": 29}, "interband_ε2": {"0.5 eV": 28, "0.75 eV": 20, "1 eV": 24, "1.25 eV": 16, "1.5 eV": 20, "2 eV": 10, "3 eV": 8.2, "5 eV": 4.4}, "colour_CIELAB": {"L*": 70, "a*": 1, "b*": 11, "C*": 11}, "sunlight_absorbed_by_an_opaque_piece_percent": 52, "daylight_through_a_10_nm_film_percent": 43, "width_of_hyperbolic_range_eV": 0.0, "absorption_of_a_small_sphere_in_water_um2_per_um3": {"400 to 700 nm": 23, "700 to 1350 nm": 7.8}, "mean_interband_ε2_from_800_to_2500_nm": 20}, "structure": {"cell": {"a": 4.079, "c": 9.373}, "sites": [["Ba", "1a", 0, 0, 0], ["Sr", "1b", 0.5, 0.5, 0.3985], ["Rh", "2c", 0.5, 0, 0.6853], ["Si", "1a", 0, 0, 0.557], ["Si", "1b", 0.5, 0.5, 0.8141]], "relaxed_in": "r²SCAN+rVV10", "starting_structure": "a calculated one from the Open Quantum Materials Database"}, "ground_state": {"method": "r²SCAN+rVV10", "program": "dft", "energy_above_hull_meV_per_atom": 2, "magnetic_order": "none"}, "notes_on_the_results": {"notes": ["The free electrons' plasma energy is 2.80 eV (2.6 across c and 3.1 along c). The plasmon is given for light polarised along c, where the crystal conducts best. That polarisation's ε₁ first rises through zero at 1.29 eV, but with an ε₂ of 12 that is too damped to count as a plasmon. The lowest zero that is sharp, or has little loss, is the plasmon at 10.99 eV.", "Up to 8 eV, the mean ε₂ of the transitions between bands has a local peak of 10 at 3.2 eV. For light polarised along c, the ε₂ of the transitions between bands is already over 1 at 0.3 eV, the lowest energy that is looked at, so no onset is given. A clear window, in which it stays under 1 just above the plasmon, is looked for only where the plasmon lies under 5 eV.", "At 633 nm, by axis, ε is 1.9 + 12i across c and −2.6 + 5.8i along c. Depending on the polarisation, it reflects 42% across c and 46% along c, a contrast of 3 points by the unrounded values.", "Between 0.5 and 5 eV, a small sphere of it in water absorbs with its most prominent peak at 2.36 eV, where its cross-section for each volume is 27 μm² per μm³ and ε is −0.03 + 4.1i. By 5 eV that cross-section has risen further, to 70. The sphere's plasmon needs ε₁ near −3.5 and a small ε₂.", "From 3.21 eV to 5.12 eV, ε₁ is negative for one polarisation and positive for another, and that is the widest of several such stretches. But to count as hyperbolic it has to be larger in size than ε₂ in both, and no such range is 0.05 eV wide. Within that stretch it comes nearest at 3.76 eV, where ε is −2.6 + 5.9i across c and 2.8 + 3.6i along c."]}, "run_times": {"this_property": ["r²SCAN+rVV10 single point with independent-particle optics (6 atoms, 384 k-points, 64 empty bands, k·p interpolation between the k-points): 10 min on 4 vCPUs (AMD EPYC)."]}}